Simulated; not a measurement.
{"formula": "TaSi2", "space_group": "P6_222", "property": "Raman spectrum", "method": {"name": "harmonic modes at Γ, from force constants by perturbation theory in r²SCAN", "program": "The DFT code, with our own scripts for the modes and their symmetries", "known_error": "In our tests on 8 metals, half of 23 measured Raman lines were met within 2.1%, but three were 13 to 15% off."}, "notes": ["The lines' areas aren't calculated.", "The k-points can move a metal's low modes far: in our tests a denser mesh raised one by half in one metal, and made a large imaginary one real in another.", "The values leave out spin–orbit coupling."], "caution": "Some of these results are doubtful; see the notes after them.", "structure": {"cell": {"a": 4.78, "c": 6.555}, "sites": [["Ta", "3c", 0.5, 0, 0], ["Si", "6i", 0.1583, 0.3166, 0]], "relaxed_in": "r²SCAN", "starting_structure": "a calculated one from the Materials Project"}, "values": {"lines_allowed_by_symmetry": 9, "strongest_line_cm-1": null, "strongest_line_percent_of_area": null, "strongest_line_efficiency_1e-9_per_cm_per_sr": null, "total_efficiency_1e-9_per_cm_per_sr": null, "lines": [{"frequency_cm-1": 153, "symmetry": "E1", "kinetic_energy_and_motion": "Ta 93%"}, {"frequency_cm-1": 156, "symmetry": "E2", "kinetic_energy_and_motion": "Ta 92%"}, {"frequency_cm-1": 234, "symmetry": "E1", "kinetic_energy_and_motion": "Si 84%, Ta 16%"}, {"frequency_cm-1": 269, "symmetry": "E1", "kinetic_energy_and_motion": "Si 94%"}, {"frequency_cm-1": 298, "symmetry": "E2", "kinetic_energy_and_motion": "Si 94%"}, {"frequency_cm-1": 344, "symmetry": "E2", "kinetic_energy_and_motion": "Si 99%; stretches Si–Si"}, {"frequency_cm-1": 367, "symmetry": "E1", "kinetic_energy_and_motion": "Si 92%; stretches Ta–Si"}, {"frequency_cm-1": 370, "symmetry": "A1", "kinetic_energy_and_motion": "Si 100%; stretches Si–Si and Ta–Si"}, {"frequency_cm-1": 411, "symmetry": "E2", "kinetic_energy_and_motion": "Si 99%; stretches Ta–Si"}], "optical_modes_by_where_symmetry_allows_them": {"Raman": "A1 + 4E2", "infrared": "2A2", "Raman and infrared": "4E1", "neither Raman nor infrared": "3B1 + 2B2"}}, "ground_state": {"method": "r²SCAN", "program": "dft", "energy_above_hull_meV_per_atom": 0, "magnetic_order": "none"}, "notes_on_the_results": {"notes": ["In r²SCAN the crystal has no gap, so any laser would be in resonance.", "A separate calculation of its harmonic spectrum, by frozen waves, found no imaginary mode at its own wavevectors."]}, "run_times": {"this_property": ["r²SCAN DFPT Γ-point phonons with their ground state (9 atoms, 968 k-points): 2.1 min on 16 vCPUs (AMD EPYC)."]}}